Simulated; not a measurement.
{"material": "amorphous Si₅₆H₂₇C₁₇ at 2.148 g/cm³", "family": "covalent amorphous films", "design": {"base": "Si", "second": "C", "second_percent": 17, "third": "H", "third_percent": 27, "fourth": null, "fourth_percent": 0, "packing": 95}, "nominal_atomic_percent": {"C": 17.0, "H": 27.0, "Si": 56.0}, "method": "One cell of this glass, which learned potentials quenched from the melt and DFT then relaxed. One cell's values scatter about the glass's. Springs hindered gas molecules from forming while it was hot, and where there is Si they also hinder any O from bonding to C or H. The density is an input. So fast a quench leaves far more dangling bonds than a real film has, and the composition may really crystallise or unmix. VASP then calculated the cells in r²SCAN+rVV10 at one k-point, without spin. A cell counts as relaxed if no force is over 0.15 eV/Å. A learned potential proposes how the ions follow a strain or a field, and directions in which it slides are pinned. That can leave one cell's modulus a fifth too high. The moduli are Voigt's averages, an upper bound. Neighbours are counted within 0.4 Å of the sum of their covalent radii but not across four-membered rings, and their means are over the atoms other than hydrogen. The mean bond length averages each kind of bond's median, and leaves out bonds to hydrogen. The formation energy is from the elements' crystals and molecules, whose runs had their own cutoff and k-meshes, with no correction. The electrons' responses are plain r²SCAN's. The spectrum is of independent electrons on a finer mesh, with the empty bands raised by HSE06's shift. The index is at 633 nm, from ε∞ in a finite field, with that spectrum's dispersion. A defect's absorption can pull a cell's index below √ε∞.", "check_against_measurements": {"summary": "Against measurements on deposited films, at their measured densities, this method's mean error, and its root-mean-square error in a change, were: Young's modulus 15% high and 31% (9 cases, and 4 with no value); index 31% high and 76% (10 cases, and 7 with no value); dielectric constant κ 4% low and 23% (13 cases, and 1 with no value). Over amorphous materials of all sorts, they were 1% high and 2% for 50 bond lengths, and 1% high and 13% for 53 coordination numbers. The index did no better than predicting no change. No formation energy or thermal conductivity was compared.", "properties": {"Young's modulus": {"bar": "missed, with an error in a change of 31%, against a bar of 22% and 143% for predicting no change", "least_change_taken_as_resolved": "37%"}, "dielectric constant κ": {"bar": "missed, with an error in a change of 23%, against a bar of 15% and 40% for predicting no change", "least_change_taken_as_resolved": "27%"}, "mean bond length": {"bar": "missed, with an error in a change of 2.7% among films, against a bar of 2% and 22% for predicting no change", "least_change_taken_as_resolved": "4%"}, "mean coordination number": {"bar": "missed, with an error in a change of 13% (15% among films), against a bar of 10% and 69% for predicting no change", "least_change_taken_as_resolved": "17%"}}, "failed": {"refractive index": "an error in a change of 76%, against a bar of 3.5% and 18% for predicting no change"}}, "atoms_in_the_cell": {"C": 21, "H": 34, "Si": 70}, "density_g_per_cm3": 2.148, "youngs_modulus_gpa": 98.167, "mean_coordination": 3.978, "mean_bond_length_angstrom": 2.14, "formation_energy_ev_per_atom": 0.168, "pressure_gpa": -1.233, "bulk_modulus_gpa": 61.965, "shear_modulus_gpa": 39.713, "hse06_gap_between_levels_at_gamma_ev": 0.161, "failures": ["It gave no response to a field. Its gap in r²SCAN is under 0.25 eV, which is too narrow for a finite field."], "structure_from_the_learned_potential": {"cubic_cell_side_angstrom": 12.031, "positions_angstrom": {"C": [[2.271, 0.806, 3.415], [4.194, 2.45, 1.714], [7.955, 10.278, 4.608], [7.937, 6.245, 1.282], [4.822, 9.95, 0.13], [3.236, 6.674, 11.23], [2.981, 3.596, 11.131], [3.251, 3.532, 4.5], [6.295, 7.624, 10.985], [4.845, 1.766, 10.764], [5.116, 7.236, 1.607], [5.516, 4.771, 0.057], [5.039, 9.089, 3.966], [3.724, 6.672, 4.167], [2.947, 5.11, 1.83], [2.766, 0.09, 0.487], [5.782, 4.624, 3.029], [6.892, 7.173, 4.136], [2.503, 8.789, 1.587], [7.361, 9.125, 1.731], [1.053, 2.695, 1.353]], "H": [[2.72, 5.228, 8.976], [7.675, 1.579, 7.544], [9.698, 6.548, 11.214], [9.256, 10.474, 11.004], [3.592, 2.255, 6.855], [0.758, 7.483, 11.987], [4.913, 6.297, 9.034], [7.378, 11.26, 11.989], [6.607, 11.597, 2.292], [3.124, 4.594, 7.013], [9.888, 6.08, 8.944], [5.212, 7.579, 6.432], [7.791, 5.304, 10.617], [11.705, 0.825, 4.278], [11.227, 7.279, 3.61], [2.945, 2.322, 8.693], [10.803, 0.143, 10.171], [9.346, 6.465, 3.651], [5.519, 0.247, 0.903], [6.27, 5.537, 6.789], [0.99, 0.443, 7.88], [8.368, 0.554, 5.858], [0.509, 6.562, 1.541], [7.589, 7.255, 8.649], [5.18, 4.095, 9.404], [10.717, 11.673, 2.208], [9.112, 3.32, 6.181], [8.925, 11.395, 1.807], [1.602, 8.382, 4.239], [6.871, 3.346, 7.456], [9.34, 8.344, 0.055], [10.57, 5.805, 1.184], [0.189, 2.087, 8.548], [1.937, 6.698, 7.582]], "Si": [[9.391, 9.628, 9.79], [4.149, 5.964, 0.661], [10.709, 6.414, 10.149], [0.839, 6.638, 6.574], [4.955, 10.593, 10.485], [7.336, 8.39, 9.591], [4.233, 10.474, 4.858], [6.496, 6.291, 2.526], [6.894, 9.047, 3.577], [3.936, 4.949, 3.45], [11.772, 2.763, 11.99], [10.022, 3.556, 3.203], [6.159, 4.098, 6.41], [0.93, 9.607, 2.343], [4.595, 7.313, 10.069], [8.814, 7.983, 1.39], [8.43, 6.268, 4.814], [11.858, 11.446, 1.28], [3.437, 10.48, 1.194], [1.671, 9.609, 10.183], [11.514, 8.563, 9.573], [1.162, 11.624, 6.663], [11.329, 8.297, 7.26], [7.644, 0.146, 4.623], [5.213, 7.498, 4.957], [11.941, 4.475, 6.491], [2.615, 11.028, 3.372], [9.783, 9.632, 4.698], [8.205, 2.053, 3.248], [7.585, 10.947, 1.385], [6.071, 9.812, 8.029], [11.465, 3.376, 8.613], [4.839, 3.641, 10.776], [2.727, 3.465, 0.972], [7.026, 3.905, 4.252], [2.126, 8.062, 11.914], [10.812, 8.512, 2.881], [1.264, 5.73, 2.501], [11.766, 0.525, 11.235], [7.838, 9.753, 6.483], [7.557, 2.053, 1.025], [1.52, 0.91, 1.708], [3.245, 10.504, 6.999], [0.082, 4.599, 10.487], [8.098, 1.026, 8.852], [3.929, 8.039, 2.766], [3.046, 1.954, 10.124], [5.91, 8.565, 0.559], [1.89, 6.922, 4.478], [5.775, 3.535, 1.491], [11.099, 10.514, 6.501], [2.322, 5.183, 10.404], [9.351, 2.86, 9.646], [3.775, 1.932, 3.559], [0.292, 3.628, 2.817], [1.049, 1.053, 4.819], [5.345, 0.527, 5.077], [9.847, 4.349, 5.375], [6.965, 5.944, 11.664], [1.347, 3.334, 4.882], [9.343, 4.985, 1.417], [9.199, 11.068, 7.948], [3.725, 9.26, 8.961], [9.39, 3.129, 11.972], [9.243, 7.904, 6.303], [5.806, 0.597, 9.68], [3.899, 3.577, 6.254], [1.94, 11.97, 10.821], [4.406, 1.075, 0.463], [5.05, 11.98, 7.481]]}}, "structure_relaxed_by_dft": {"cubic_cell_side_angstrom": 12.031, "positions_angstrom": {"C": [[2.255, 0.809, 3.417], [4.197, 2.448, 1.728], [7.928, 10.271, 4.62], [7.938, 6.248, 1.282], [4.84, 9.964, 0.075], [3.213, 6.649, 11.206], [2.997, 3.555, 11.136], [3.247, 3.537, 4.505], [6.304, 7.607, 10.977], [4.863, 1.728, 10.772], [5.101, 7.243, 1.573], [5.505, 4.765, 0.064], [5.025, 9.1, 3.925], [3.713, 6.686, 4.162], [2.935, 5.11, 1.832], [2.762, 0.087, 0.483], [5.774, 4.654, 3.043], [6.877, 7.21, 4.125], [2.503, 8.787, 1.552], [7.366, 9.127, 1.7], [1.042, 2.7, 1.347]], "H": [[2.717, 5.161, 8.963], [7.665, 1.576, 7.446], [9.652, 6.507, 11.17], [9.28, 10.479, 11.045], [3.551, 2.247, 6.84], [0.719, 7.446, 11.975], [4.933, 6.221, 9.053], [7.385, 11.341, 12.015], [6.658, 11.603, 2.322], [3.095, 4.595, 7.019], [9.937, 6.088, 8.877], [5.212, 7.633, 6.429], [7.779, 5.267, 10.622], [11.694, 0.798, 4.329], [11.222, 7.231, 3.607], [3.002, 2.312, 8.684], [10.797, 0.156, 10.158], [9.294, 6.443, 3.548], [5.534, 0.251, 0.961], [6.176, 5.568, 6.806], [1.016, 0.369, 7.94], [8.375, 0.531, 5.9], [0.521, 6.62, 1.59], [7.584, 7.32, 8.579], [5.197, 4.054, 9.413], [10.724, 11.7, 2.239], [9.143, 3.477, 6.222], [8.982, 11.34, 1.794], [1.571, 8.392, 4.264], [6.863, 3.399, 7.515], [9.372, 8.304, 0.045], [10.573, 5.768, 1.142], [0.209, 2.045, 8.59], [1.988, 6.793, 7.603]], "Si": [[9.406, 9.631, 9.829], [4.128, 5.962, 0.652], [10.698, 6.397, 10.134], [0.881, 6.646, 6.606], [5.011, 10.563, 10.414], [7.389, 8.37, 9.631], [4.226, 10.472, 4.842], [6.472, 6.316, 2.513], [6.88, 9.052, 3.553], [3.929, 4.958, 3.459], [11.742, 2.772, 11.99], [10.028, 3.61, 3.226], [6.138, 4.116, 6.446], [0.926, 9.615, 2.337], [4.6, 7.269, 10.054], [8.82, 7.977, 1.382], [8.381, 6.186, 4.695], [11.831, 11.456, 1.277], [3.438, 10.468, 1.168], [1.668, 9.623, 10.198], [11.514, 8.551, 9.576], [1.16, 11.597, 6.685], [11.309, 8.262, 7.265], [7.649, 0.151, 4.655], [5.2, 7.523, 4.948], [0.012, 4.455, 6.556], [2.637, 11.037, 3.352], [9.765, 9.611, 4.705], [8.225, 2.09, 3.336], [7.62, 10.944, 1.395], [6.117, 9.938, 8.147], [11.49, 3.34, 8.632], [4.856, 3.611, 10.791], [2.73, 3.456, 0.983], [7.06, 4.014, 4.302], [2.093, 8.023, 11.904], [10.807, 8.485, 2.897], [1.259, 5.735, 2.515], [11.739, 0.529, 11.245], [7.825, 9.689, 6.504], [7.59, 2.124, 1.105], [1.502, 0.912, 1.702], [3.251, 10.456, 6.982], [0.083, 4.597, 10.491], [8.114, 1.061, 8.769], [3.925, 8.035, 2.742], [3.06, 1.926, 10.11], [5.916, 8.566, 0.542], [1.88, 6.932, 4.487], [5.753, 3.561, 1.519], [11.091, 10.477, 6.497], [2.326, 5.137, 10.394], [9.259, 2.978, 9.559], [3.768, 1.937, 3.555], [0.287, 3.625, 2.824], [1.049, 1.048, 4.844], [5.336, 0.521, 5.043], [9.972, 4.44, 5.421], [6.962, 5.925, 11.667], [1.349, 3.33, 4.886], [9.331, 4.972, 1.404], [9.187, 11.029, 7.948], [3.692, 9.206, 8.952], [9.381, 3.137, 11.928], [9.223, 7.847, 6.271], [5.832, 0.615, 9.614], [3.885, 3.578, 6.268], [1.909, 11.987, 10.816], [4.413, 1.065, 0.487], [4.984, 0.001, 7.433]]}}, "run_times": ["melt and quenches on learned NEPs in LAMMPS, and an anneal on PET-MAD-S 1.6, 6 runs (120 to 125 atoms): 2,994 to 5,372 s each on 4 vCPUs (AMD EPYC, Intel Xeon).", "r²SCAN+rVV10 relaxation in VASP, 6 runs (120 to 125 atoms): 412 to 2,283 s each on 16 vCPUs (AMD EPYC, Intel Xeon).", "r²SCAN response to a field in VASP, 3 runs (121 to 125 atoms): 867 to 3,158 s each on 16 vCPUs (AMD EPYC, Intel Xeon).", "r²SCAN+rVV10 force constants in VASP, 2 runs (125 atoms): 679 to 712 s each on 16 vCPUs (Intel Xeon).", "r²SCAN+rVV10 elastic constants in VASP, 5 runs (120 to 125 atoms): 1,038 to 1,538 s each on 16 vCPUs (AMD EPYC, Intel Xeon).", "HSE06 levels in VASP, 4 runs (121 to 125 atoms): 99 to 148 s each on 16 vCPUs (AMD EPYC).", "r²SCAN optical spectrum in VASP, 4 runs (121 to 125 atoms): 489 to 905 s each on 16 vCPUs (AMD EPYC, Intel Xeon).", "r²SCAN response to a field in VASP, with no result: 49 s on 16 vCPUs (Intel Xeon).", "r²SCAN+rVV10 force constants in VASP, with no result: 399 s on 16 vCPUs (AMD EPYC).", "r²SCAN+rVV10 elastic constants in VASP, with no result: 466 s on 16 vCPUs (AMD EPYC)."]}